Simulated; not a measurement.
{"material": "amorphous Sn₅₅Zn₄₅ oxide", "family": "amorphous oxide semiconductors", "design": {"base": "Zn", "second": "Sn", "second_percent": 55, "third": null, "third_percent": 0, "fourth": null, "fourth_percent": 0}, "nominal_atomic_percent": {"O": 60.78, "Sn": 21.57, "Zn": 17.65}, "method": "One cell of this glass, which learned potentials quenched from the melt and DFT then relaxed. One cell's values scatter about the glass's. Springs kept the hot anions from pairing. So fast a quench leaves more disorder than a real glass has, and the composition may really crystallise or unmix. VASP then calculated the cells in r²SCAN+rVV10 at one k-point, without spin. A cell counts as relaxed if no force is over 0.15 eV/Å. A learned potential proposes how the ions follow a strain or a field, and directions in which it slides are pinned. That can leave one cell's modulus a fifth too high. The moduli are Voigt's averages, an upper bound. Neighbours are counted within 1.32 times the cation's usual distance to its three nearest anions, and their means are over the cations. The mean bond length averages each kind of bond's median. The formation energy is from the elements' crystals and molecules, whose runs had their own cutoff and k-meshes, with no correction. The electrons' responses are plain r²SCAN's. The spectrum is of independent electrons on a finer mesh, with the empty bands raised by HSE06's shift. Tauc's line is fitted where α is 30,000 to 200,000 per cm, and no gap is given where it ends well below the cells' lowest transitions. The index is at 633 nm, from ε∞ in a finite field, with that spectrum's dispersion.", "check_against_measurements": {"summary": "Against measurements on dense films and bulk glasses of oxides and oxynitrides, this method's mean error, and its root-mean-square error in a change, were: density 1% low and 5% (45 cases); Young's modulus 18% low and 21% (29 cases); index 1% high and 3% (34 cases); dielectric constant κ 3% low and 37% (76 cases); Tauc gap 13% low and 23% (31 cases, and 1 with no value). Over amorphous materials of all sorts, they were 1% high and 2% for 50 bond lengths, and 1% high and 13% for 53 coordination numbers. No formation energy or thermal conductivity was compared.", "properties": {"density": {"bar": "met", "least_change_taken_as_resolved": "12%"}, "Young's modulus": {"bar": "missed, with an error in a change of 21% (23% among films), against a bar of 11% and 64% for predicting no change", "least_change_taken_as_resolved": "26%"}, "refractive index": {"bar": "missed, with an error in a change of 4.1% among films, against a bar of 3.5% and 19% for predicting no change", "least_change_taken_as_resolved": "7%"}, "dielectric constant κ": {"bar": "missed, with an error in a change of 37% (45% among films), against a bar of 15% and 90% for predicting no change", "least_change_taken_as_resolved": "57%"}, "mean bond length": {"bar": "missed, with an error in a change of 2.7% among films, against a bar of 2% and 22% for predicting no change", "least_change_taken_as_resolved": "4%"}, "mean coordination number": {"bar": "missed, with an error in a change of 13% (15% among films), against a bar of 10% and 69% for predicting no change", "least_change_taken_as_resolved": "17%"}}}, "atoms_in_the_cell": {"O": 62, "Sn": 22, "Zn": 18}, "density_g_per_cm3": 6.428, "youngs_modulus_gpa": 117.298, "mean_coordination": 5.375, "mean_bond_length_angstrom": 2.051, "formation_energy_ev_per_atom": -1.709, "bulk_modulus_gpa": 121.335, "shear_modulus_gpa": 43.804, "failures": [], "structure_from_the_learned_potential": {"cubic_cell_side_angstrom": 10.755, "positions_angstrom": {"O": [[4.385, 4.918, 4.684], [6.101, 0.068, 10.31], [9.094, 5.008, 7.307], [5.846, 3.195, 9.005], [9.807, 10.295, 2.534], [4.0, 1.897, 1.926], [7.637, 1.648, 7.878], [9.406, 5.99, 4.33], [6.508, 5.379, 10.749], [2.337, 10.233, 5.004], [9.955, 10.669, 5.059], [6.45, 6.568, 5.404], [8.696, 3.202, 9.69], [8.071, 8.677, 4.767], [7.139, 6.633, 2.332], [0.814, 4.656, 5.624], [7.36, 7.729, 10.501], [9.002, 4.452, 1.535], [0.026, 0.116, 7.8], [4.557, 7.327, 2.884], [1.655, 6.437, 8.614], [2.71, 9.332, 8.17], [1.405, 0.398, 1.868], [6.471, 2.529, 0.726], [9.998, 5.653, 10.207], [9.446, 1.99, 1.216], [10.029, 2.406, 6.714], [6.223, 8.741, 8.34], [2.294, 1.93, 7.176], [2.404, 2.933, 4.05], [4.084, 5.549, 9.998], [4.165, 4.584, 1.854], [8.802, 10.635, 10.158], [0.03, 7.251, 6.548], [0.691, 9.458, 10.736], [6.39, 3.801, 3.246], [9.963, 7.97, 9.021], [5.009, 2.043, 4.939], [1.23, 3.607, 1.104], [7.39, 0.635, 5.407], [4.495, 6.958, 7.516], [10.667, 8.292, 4.078], [7.514, 9.165, 2.307], [8.424, 9.506, 7.239], [5.113, 9.346, 5.291], [1.462, 5.911, 2.996], [2.274, 7.471, 0.59], [8.789, 2.725, 4.09], [9.623, 7.326, 1.436], [3.412, 2.927, 9.999], [2.571, 7.344, 5.377], [4.578, 0.515, 7.634], [0.683, 3.949, 8.886], [3.684, 4.18, 7.284], [7.019, 1.035, 2.682], [6.659, 5.699, 8.066], [4.661, 9.807, 2.073], [4.796, 8.262, 10.577], [0.56, 1.628, 10.172], [2.168, 8.857, 2.866], [6.86, 4.007, 6.229], [3.396, 0.026, 10.556]], "Sn": [[8.826, 7.594, 3.217], [0.773, 6.502, 4.762], [2.544, 9.432, 0.982], [7.58, 3.778, 8.128], [8.279, 6.056, 0.586], [10.538, 6.027, 8.205], [4.321, 3.22, 3.469], [10.329, 3.581, 0.041], [5.183, 5.316, 6.509], [10.35, 0.275, 0.686], [0.61, 2.048, 8.184], [8.979, 0.677, 6.772], [7.929, 2.905, 2.247], [8.203, 9.01, 9.182], [5.474, 0.759, 1.335], [0.777, 10.183, 3.692], [3.602, 8.644, 4.248], [5.028, 3.931, 0.044], [4.623, 9.926, 9.148], [5.541, 6.77, 9.331], [5.912, 8.232, 1.584], [8.158, 10.513, 3.75]], "Zn": [[2.456, 3.558, 5.884], [4.202, 2.414, 8.198], [0.748, 9.329, 8.769], [3.048, 6.205, 1.814], [2.617, 4.735, 9.012], [1.416, 4.031, 2.904], [9.72, 8.71, 5.954], [10.075, 3.588, 5.16], [2.666, 0.052, 6.805], [6.914, 2.603, 4.934], [2.376, 2.004, 0.646], [5.382, 0.427, 5.827], [5.793, 5.774, 3.553], [0.4, 7.326, 0.259], [8.124, 5.64, 5.735], [7.507, 1.492, 9.856], [6.48, 8.347, 6.264], [2.659, 7.499, 7.347]]}}, "structure_relaxed_by_dft": {"cubic_cell_side_angstrom": 10.729, "positions_angstrom": {"O": [[4.34, 4.904, 4.674], [6.088, 0.046, 10.293], [9.068, 4.995, 7.282], [5.837, 3.186, 8.985], [9.779, 10.259, 2.52], [3.985, 1.877, 1.939], [7.623, 1.648, 7.856], [9.393, 5.959, 4.308], [6.49, 5.362, 10.724], [2.34, 10.22, 4.979], [9.942, 10.661, 5.043], [6.424, 6.558, 5.385], [8.683, 3.192, 9.662], [8.055, 8.653, 4.757], [7.129, 6.611, 2.325], [0.822, 4.661, 5.644], [7.34, 7.712, 10.476], [8.982, 4.446, 1.54], [0.03, 0.118, 7.783], [4.548, 7.298, 2.873], [1.646, 6.448, 8.618], [2.707, 9.312, 8.161], [1.398, 0.418, 1.861], [6.455, 2.52, 0.728], [9.964, 5.634, 10.175], [9.422, 1.989, 1.218], [10.007, 2.414, 6.697], [6.202, 8.721, 8.313], [2.295, 1.925, 7.159], [2.368, 2.898, 4.042], [4.069, 5.535, 9.982], [4.157, 4.559, 1.852], [8.775, 10.613, 10.144], [0.043, 7.23, 6.533], [0.684, 9.431, 10.708], [6.373, 3.79, 3.253], [9.923, 7.941, 8.989], [4.98, 2.039, 4.941], [1.239, 3.623, 1.081], [7.372, 0.633, 5.395], [4.479, 6.944, 7.502], [10.649, 8.273, 4.07], [7.482, 9.152, 2.299], [8.405, 9.493, 7.224], [5.111, 9.33, 5.261], [1.46, 5.888, 2.984], [2.279, 7.438, 0.569], [8.792, 2.701, 4.076], [9.608, 7.313, 1.427], [3.406, 2.903, 9.972], [2.581, 7.339, 5.356], [4.576, 0.511, 7.615], [0.682, 3.957, 8.847], [3.677, 4.173, 7.28], [6.998, 1.035, 2.685], [6.653, 5.693, 8.052], [4.643, 9.778, 2.091], [4.778, 8.241, 10.557], [0.552, 1.632, 10.142], [2.148, 8.837, 2.846], [6.834, 3.999, 6.21], [3.395, 0.032, 10.539]], "Sn": [[8.814, 7.574, 3.208], [0.787, 6.491, 4.747], [2.532, 9.397, 0.965], [7.565, 3.772, 8.105], [8.26, 6.043, 0.585], [10.521, 5.994, 8.174], [4.293, 3.207, 3.469], [10.304, 3.578, 0.043], [5.165, 5.306, 6.488], [10.325, 0.279, 0.684], [0.614, 2.052, 8.159], [8.967, 0.685, 6.749], [7.91, 2.902, 2.249], [8.179, 8.995, 9.162], [5.461, 0.749, 1.341], [0.774, 10.166, 3.682], [3.601, 8.639, 4.213], [5.013, 3.914, 0.046], [4.608, 9.9, 9.122], [5.52, 6.751, 9.31], [5.895, 8.206, 1.581], [8.14, 10.488, 3.741]], "Zn": [[2.459, 3.552, 5.868], [4.191, 2.4, 8.173], [0.739, 9.291, 8.74], [3.04, 6.173, 1.798], [2.604, 4.726, 8.996], [1.383, 4.005, 2.898], [9.7, 8.683, 5.956], [10.061, 3.598, 5.136], [2.659, 0.051, 6.782], [6.897, 2.593, 4.926], [2.37, 1.988, 0.65], [5.379, 0.427, 5.817], [5.775, 5.753, 3.543], [0.407, 7.284, 0.24], [8.101, 5.626, 5.705], [7.479, 1.491, 9.837], [6.461, 8.334, 6.255], [2.642, 7.486, 7.326]]}}, "run_times": ["melt and quench on the learned potential PET-MAD-S 1.6, 6 runs (102 atoms): 6,134 to 10,023 s each on 4 vCPUs (AMD EPYC, Intel Xeon).", "r²SCAN+rVV10 relaxation in VASP, 6 runs (102 atoms): 880 to 1,685 s each on 16 vCPUs (AMD EPYC).", "r²SCAN response to a field in VASP, 4 runs (102 atoms): 1,778 to 3,283 s each on 16 vCPUs (AMD EPYC, Intel Xeon).", "r²SCAN+rVV10 force constants in VASP, 4 runs (102 atoms): 1,636 to 2,735 s each on 16 vCPUs (AMD EPYC, Intel Xeon).", "r²SCAN+rVV10 elastic constants in VASP, 6 runs (102 atoms): 2,613 to 3,993 s each on 16 vCPUs (AMD EPYC, Intel Xeon).", "HSE06 levels in VASP, 4 runs (102 atoms): 275 to 459 s each on 16 vCPUs (AMD EPYC, Intel Xeon).", "r²SCAN optical spectrum in VASP, 4 runs (102 atoms): 1,607 to 1,860 s each on 16 vCPUs (AMD EPYC, Intel Xeon)."]}